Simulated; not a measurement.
{"formula": "SrHfS3", "space_group": "Pnma", "property": "Seebeck coefficient against doping and temperature", "of": {"carriers": "electrons"}, "method": {"name": "Boltzmann equation at a constant relaxation time, on r²SCAN's bands with spin–orbit coupling", "program": "The DFT code and BoltzTraP2 26.3.1", "known_error": "In our only tests with gaps over 1 eV in r²SCAN, on three oxides and TiCoSb, whose gaps reach 2.2 eV, it fell short of all 14 measured coefficients, typically by a third. Our checks add no k-points between the lines that a note describes, so a value can occasionally be off by several times what they show, above all where many bands cross near an edge, as in a supercell."}, "notes": ["Each mass is that of one parabolic band with as many electrons and the same conductivity or Seebeck coefficient.", "The values without an axis are for grains of all orientations side by side.", "While one sign of carrier conducts, the coefficient depends on how the relaxation time changes with energy, and not on its length. The second set of values has scattering in proportion to the density of states, which in doped crystals missed measurements by more, nearly always falling short, and sometimes had the wrong sign.", "The highest power factor is sought among the dopings of 10¹⁷ to 10²¹ per cm³ that give the coefficient the carriers' own sign, and leave the Fermi level within 0.5 eV of the gap.", "Doping only moves the Fermi level in the static crystal's bands, which is crude at 10²¹ per cm³. Phonon drag and polarons are left out, and whether the crystal can be so doped or so heated isn't calculated.", "The remaining notes are on the crystal's structure and ground state.", "The gap in r²SCAN is typically 20 to 30% too narrow, by our tests.", "With spin–orbit coupling a gap in r²SCAN is usually too narrow, so it needn't be nearer the real one than the gap without."], "caution": "The crystal's structure or ground state is in some doubt; see the notes after the results.", "structure": {"cell": {"a": 7.088, "b": 9.746, "c": 6.741}, "sites": [["Sr", "4c", 0.0768, 0.25, 0.4768], ["Hf", "4a", 0, 0, 0], ["S", "4c", 0.4823, 0.25, 0.5941], ["S", "8d", 0.1981, 0.548, 0.694]], "relaxed_in": "r²SCAN", "starting_structure": "a calculated one from the Materials Project"}, "values": {"net_doping_per_cm3": [1e+18, 1e+19, 1e+20, 1e+21], "seebeck_coefficient_microvolt_per_K": {"300 K": [-498, -315, -175, -47], "600 K": [-640, -443, -254, -87], "900 K": [-693, -495, -300, -119]}, "seebeck_coefficient_with_scattering_by_density_of_states_microvolt_per_K": {"300 K": [-355, -171, -72, -32], "600 K": [-514, -321, -162, -63], "900 K": [-605, -408, -227, -88]}, "seebeck_coefficient_by_axis_microvolt_per_K": {"a": {"300 K": [-500, -318, -178, -54], "600 K": [-648, -451, -263, -96], "900 K": [-704, -506, -311, -128]}, "b": {"300 K": [-497, -314, -173, -38], "600 K": [-632, -435, -246, -76], "900 K": [-682, -484, -289, -107]}, "c": {"300 K": [-498, -315, -175, -50], "600 K": [-642, -445, -256, -90], "900 K": [-697, -499, -303, -122]}}, "conductivity_over_relaxation_time_1e18_per_ohm_m_s": {"300 K": [0.057, 0.56, 5.6, 50], "600 K": [0.054, 0.54, 5.4, 49], "900 K": [0.051, 0.51, 5.1, 47]}, "conductivity_over_relaxation_time_by_axis_1e18_per_ohm_m_s": {"a": {"300 K": [0.051, 0.51, 5.0, 51], "600 K": [0.051, 0.51, 5.1, 51], "900 K": [0.05, 0.5, 5.0, 50]}, "b": {"300 K": [0.076, 0.75, 7.3, 59], "600 K": [0.07, 0.69, 6.8, 56], "900 K": [0.063, 0.63, 6.2, 53]}, "c": {"300 K": [0.044, 0.44, 4.3, 40], "600 K": [0.042, 0.42, 4.2, 39], "900 K": [0.041, 0.41, 4.0, 38]}}, "undoped_seebeck_coefficient_microvolt_per_K": {"900 K": -583}, "undoped_seebeck_coefficient_with_scattering_by_density_of_states_microvolt_per_K": {"900 K": -435}, "undoped_seebeck_coefficient_by_axis_microvolt_per_K": {"a": {"900 K": -630}, "b": {"900 K": -639}, "c": {"900 K": -452}}, "undoped_conductivity_over_relaxation_time_1e18_per_ohm_m_s": {"900 K": 0.00021}, "undoped_conductivity_over_relaxation_time_by_axis_1e18_per_ohm_m_s": {"a": {"900 K": 0.0002}, "b": {"900 K": 0.00024}, "c": {"900 K": 0.00018}}, "undoped_carriers_of_each_sign_per_cm3": {"900 K": 3000000000000000.0}, "fermi_level_above_the_conduction_band_bottom_eV": {"300 K": [-0.06, 0.0, 0.08, 0.25], "600 K": [-0.21, -0.09, 0.04, 0.25], "900 K": [-0.39, -0.21, -0.03, 0.23]}, "conductivity_mass_in_electron_masses": {"300 K": [0.49, 0.5, 0.51, 0.56], "600 K": [0.52, 0.52, 0.53, 0.58], "900 K": [0.55, 0.55, 0.55, 0.6]}, "seebeck_mass_in_electron_masses": {"300 K": [1.0, 1.1, 1.7, 1.6], "600 K": [1.6, 1.6, 1.6, 1.5], "900 K": [1.6, 1.6, 1.6, 1.5]}, "highest_power_factor_over_relaxation_time_1e10_W_per_m_K2_s": {"300 K": 20, "600 K": 46, "900 K": 71}, "doping_at_that_power_factor_per_cm3": {"300 K": 2e+20, "600 K": 4e+20, "900 K": 6e+20}, "seebeck_coefficient_at_that_power_factor_microvolt_per_K": {"300 K": -128, "600 K": -152, "900 K": -161}, "gap_of_these_bands_eV": 1.71}, "ground_state": {"method": "r²SCAN", "program": "dft", "energy_above_hull_meV_per_atom": 7, "magnetic_order": "none"}, "notes_on_the_results": {"notes": ["The bands have a gap of 1.71 eV, against a gap of 1.82 eV without spin–orbit coupling.", "Within 0.3 eV of their bottom, the conduction bands have minima at Γ (one valley), at Γ (one valley, 0.05 eV higher), at the zone-boundary point k = (0.5, 0, 0.5) (one valley, 0.11 eV higher) and at Γ (one valley, 0.23 eV higher). Here k is in the reciprocal axes of the conventional cell. Valleys with a barrier of under 15 meV between them count as one. Where two bands cross, the interpolation can make the crossing look like a valley.", "The sums count the calculated bands' states within 1.2 eV of the band edges, with BoltzTraP2's limit on the Fermi function's argument (fd._FD_XMAX) set to 60. For the second set, our script finds the mean squared velocity at each energy in bins of 0.005 meV, on up to eight randomly shifted k-meshes.", "BoltzTraP2 interpolated the bands from 590 k-points that symmetry leaves distinct, and misses further points near the edges by about 1 meV. The crystal's lattice planes lie up to 9.7 Å apart, so each k-point near a band edge was put on a line of 12 across the zone, at right angles to those planes. As a check, the sums were repeated with lines of half as many, and with a Fourier series that is smoother from one line to the next, each time with other random shifts. That changes the given tables of Seebeck coefficients and conductivities by 3% or less, with a coefficient's size taken as at least 86 μV/K and at most 500.", "The undoped values hang on the gap, and the coefficient above all on the assumption that electrons and holes have the same relaxation time. At 900 K they hold only for a perfect crystal, since a real one's defects can outnumber so few carriers. At 300 and 600 K so few carriers cross the gap that they aren't given.", "The remaining notes are on the crystal's structure and ground state.", "The crystal lies 7 meV per atom above another structure of this formula, one from OQMD in space group Pnma too but with its atoms arranged differently."]}, "run_times": {"this_property": ["r²SCAN+SOC single point with band energies, 3 runs (20 atoms, 24 k-points): from 28 s (bands at 24 k-points) to 1.8 min (bands at 138 k-points) on 16 vCPUs (AMD EPYC), summing to 4.1 min.", "r²SCAN+SOC single point with band energies, 2 runs (20 atoms, 24 k-points): 3.9 min (bands at 184 k-points) and 6.3 min (bands at 183 k-points) on 16 vCPUs (Intel Xeon).", "BoltzTraP2, band interpolation and Boltzmann transport, 3 runs (20 atoms, 18 bands): from 12 s (525 irreducible k-points) to 16 s (590 irreducible k-points) on 4 vCPUs (AMD EPYC), summing to 43 s.", "BoltzTraP2, band interpolation and search for valleys (20 atoms, 18 bands, 229 irreducible k-points): 2 s on 4 vCPUs (AMD EPYC).", "Together these used 3.9 vCPU-hours."]}}